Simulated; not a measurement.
{"formula": "Ba2Pb", "space_group": "Pnma", "property": "refractive index and optical absorption", "method": {"name": "r²SCAN with spin–orbit coupling, by independent particles, with the shift that would give HSE06's gap without the coupling, and without excitons, local fields or phonons", "program": "dft", "known_error": "In our tests it missed 15 measured gaps of compounds of Tl, Pb or Bi by 0.4 eV on average, mostly too low, and eight refractive indices were 4% too high."}, "notes": ["Each transition is smeared by 0.1 eV, which limits how well an onset is placed.", "The remaining notes are on the crystal's structure and ground state.", "The ground state's two gaps alone don't show whether spin–orbit coupling has inverted the bands.", "Without spin–orbit coupling, the gap in r²SCAN of a compound of Pb, Bi or Po can be far wider than the real one, as it is in PbTe and Bi₂Te₃."], "values": {"refractive_index_at_long_wavelengths": 4.39, "electronic_permittivity": 19.3, "refractive_index_at_589_nm": 3.2, "refractive_index_at_589_nm_by_polarisation": {"along a": 3.06, "along b": 3.34, "along c": 3.24}, "birefringence_at_long_wavelengths": 0.298, "birefringence_at_589_nm": 0.277, "abbe_number": null, "onset_of_direct_absorption_at_1_per_μm_eV": 0.33, "onset_above_band_gap_eV": 0.07, "onset_of_direct_absorption_at_10_per_μm_eV": 1.01, "direct_absorption_at_589_nm_per_μm": 55, "efficiency_of_an_ideal_solar_cell_0.5_μm_thick_by_direct_absorption_percent": 3.4}, "structure": {"cell": {"a": 8.855, "b": 5.741, "c": 10.702}, "sites": [["Ba", "4c", 0.0184, 0.25, 0.1791], ["Ba", "4c", 0.1547, 0.25, 0.5806], ["Pb", "4c", 0.2491, 0.25, 0.8995]], "relaxed_in": "r²SCAN", "starting_structure": "a calculated one from the Materials Project"}, "ground_state": {"method": "r²SCAN", "program": "dft", "energy_above_hull_meV_per_atom": 0, "magnetic_order": "none"}, "notes_on_the_results": {"notes": ["Every transition is moved up by 0.10 eV, which without the coupling would make the least direct gap 0.36 eV, as in HSE06. The coupling narrows r²SCAN's least direct gap by 0.10 eV, to 0.16 eV, which the shift makes 0.26 eV. It narrows r²SCAN's band gap by 0.10 eV, and the same change turns the 0.36 eV in HSE06 into 0.26 eV.", "Some polarisation reaches 1 per μm at 0.26 eV, and at 0.65 eV all of them do, a spread of 0.39 eV. By axis, it is first reached at 0.56 eV along a, 0.26 eV along b and 0.65 eV along c.", "Up to 7 eV, the mean ε₂, smoothed, has a peak of 20 at 1.5 eV.", "Light of 589 nm lies above the direct gap, so the index there is the real part of a complex one, which we haven't tested and which can change fast with the wavelength. The mean index doesn't rise from 656 nm to 486, where it is 3.48 and 2.54, so it has no Abbe number.", "Sunlight (AM1.5G) offers 69.0 mA/cm² above the band gap of 0.26 eV, of which a film 500 nm thick on a mirror, with no reflection at its front, absorbs 66.9. With only the radiative loss of a perfect absorber with that gap, a film's efficiency would be 3.4%.", "Without the coupling, by the same functional and shift, absorption would reach 1 per μm at 0.45 eV, which is 0.09 eV above its band gap of 0.36 eV; the spread between polarisations would be 0.40 eV; at 589 nm the absorption would be 60 per μm and the index 3.10; a film's efficiency would be 7.5%.", "The onsets share the error of HSE06's gap. In our tests on 27 semiconductors to which it gave under 1 eV, HSE06 missed the measured gap by 0.2 eV on average."]}, "run_times": {"this_property": ["r²SCAN single point, 2 runs (12 atoms): 11 s (24 k-points) and 25 s (90 k-points) on 4 vCPUs (AMD EPYC).", "HSE06 single point with band energies, 3 runs (12 atoms, 45 k-points): from 37 s (bands at 7 k-points) to 62 s (bands at 9 k-points) on 32 vCPUs (AMD EPYC), summing to 2.4 min.", "r²SCAN+SOC single point with band energies (12 atoms, 45 k-points, with a search for the band edges over many further k-points): 30 s on 16 vCPUs (AMD EPYC).", "r²SCAN+SOC ground state and band symmetries (12 atoms, 96 k-points): 2.8 min on 16 vCPUs (AMD EPYC).", "r²SCAN+SOC single point with independent-particle optics (12 atoms, 108 k-points, 864-point k-mesh for the optics, 258 empty bands): 49 min on 32 vCPUs (AMD EPYC).", "r²SCAN single point with independent-particle optics (12 atoms, 108 k-points, 864-point k-mesh for the optics, 129 empty bands): 3.4 min on 16 vCPUs (AMD EPYC).", "r²SCAN single point with independent-particle optics (12 atoms, 60 k-points, 129 empty bands): 19 min on 4 vCPUs (AMD EPYC).", "Together these used 30 vCPU-hours."]}}